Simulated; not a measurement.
{"formula": "Zr5Ge3", "space_group": "P6_3/mcm", "property": "a calculation that gave no result", "of": "relaxed structure and ground state", "method": {"name": "AM05", "program": "VASP 6.6.1", "in_general": "The crystal is relaxed with density functional theory in VASP, a plane-wave PAW code, using AM05, a GGA functional, with spin. DFT starts from a learned potential's guess (PET-MAD or PET-OMat) where that lies near the starting structure, and from the starting structure too where the guess goes far. A few collinear magnetic orders are tried wherever a moment survives, and the relaxation keeps the starting symmetry unless such an order lowers it. All this is at 0 K, for perfectly ordered crystals, without zero-point energy, spin–orbit coupling, a Hubbard U or long-range dispersion forces. VASP gives the energies, forces and stresses, and our own optimiser moves the atoms and the cell, with the stress corrected for the finite cutoff."}, "notes": ["Its times may leave out other runs that it had begun."], "structure": {"relaxed_in": null, "starting_structure": "a calculated one from the Materials Project", "before_relaxation": {"space_group": "P6_3/mcm", "cell": {"a": 8.077, "c": 5.62}, "sites": [["Zr", "4d", "1/3", "2/3", 0], ["Zr", "6g", 0.2541, 0, 0.25], ["Ge", "6g", 0.6119, 0, 0.25]]}}, "notes_on_the_results": {"notes": ["The electrons did not reach self-consistency."]}, "run_times": {"this_calculation": ["VASP, AM05 single point, with its SCF unconverged, 2 runs (16 atoms, 36 k-points, spin-polarised, light settings): 19 min each on 32 vCPUs (AMD EPYC).", "VASP, check of an input that wasn't run, unfinished: 2 s on 32 vCPUs (AMD EPYC).", "Together these used 20 vCPU-hours."]}}